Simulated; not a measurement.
{"formula": "C13H14N4O4", "space_group": "P-1", "property": "band gap", "method": {"name": "HSE06, without phonons or spin–orbit coupling, but for the values that name the coupling", "program": "dft", "known_error": ""}, "notes": ["HSE06's band edges were sought on its k-mesh, at points where the ground state's bands lie at or near their edges, and where its own levels pointed to a narrower gap. So a place that symmetry doesn't fix is usually taken from those bands, and is only rough.", "Coordinates of k are in the reciprocal axes of the conventional cell."], "values": {"band_gap_eV": 2.52, "gap_type": "indirect", "valence_top_at": "zone-boundary point k = (0, 0.5, 0)", "conduction_bottom_at": "zone-boundary point k = (−0.5, 0.5, 0.5)", "least_direct_gap_eV": 2.56, "least_direct_gap_at": "near k = (0.17, −0.5, 0.5)", "band_gap_with_spin_orbit_eV": 2.52}, "structure": {"cell": {"a": 6.843, "b": 7.24, "c": 12.915, "alpha": 90.9, "beta": 93.1, "gamma": 98.4}, "sites": [["C", "2i", 0.0003, 0.3605, 0.1684], ["C", "2i", 0.0902, 0.9479, 0.2405], ["C", "2i", 0.0872, 0.7345, 0.9203], ["C", "2i", 0.1243, 0.135, 0.4034], ["C", "2i", 0.2181, 0.0524, 0.3262], ["C", "2i", 0.1977, 0.4414, 0.1663], ["C", "2i", 0.2058, 0.3402, 0.9978], ["C", "2i", 0.2375, 0.2388, 0.4819], ["C", "2i", 0.2967, 0.8273, 0.9261], ["C", "2i", 0.3073, 0.5402, 0.2587], ["C", "2i", 0.4243, 0.072, 0.3299], ["C", "2i", 0.4429, 0.2583, 0.4879], ["C", "2i", 0.465, 0.8273, 0.5888], ["H", "2i", 0.0351, 0.8803, 0.5997], ["H", "2i", 0.083, 0.6256, 0.7638], ["H", "2i", 0.0866, 0.8416, 0.0958], ["H", "2i", 0.2072, 0.5686, 0.3177], ["H", "2i", 0.2375, 0.2706, 0.8469], ["H", "2i", 0.3022, 0.9784, 0.919], ["H", "2i", 0.3708, 0.803, 1.0005], ["H", "2i", 0.3053, 0.8123, 0.5849], ["H", "2i", 0.3777, 0.7763, 0.864], ["H", "2i", 0.3928, 0.6711, 0.2362], ["H", "2i", 0.413, 0.4545, 0.2917], ["H", "2i", 0.4429, 0.415, 0.9122], ["H", "2i", 0.4977, 0.0083, 0.2695], ["H", "2i", 0.5273, 0.3388, 0.5507], ["O", "2i", 0.0456, 0.685, 0.4499], ["O", "2i", 0.0878, 0.0994, 0.7494], ["O", "2i", 0.1837, 0.9163, 0.1585], ["O", "2i", 0.2365, 0.4348, 0.6245], ["N", "2i", 0.0159, 0.2542, 0.9949], ["N", "2i", 0.1361, 0.3357, 0.5581], ["N", "2i", 0.2996, 0.4323, 0.0817], ["N", "2i", 0.3069, 0.334, 0.9125]], "relaxed_in": "r²SCAN+rVV10", "starting_structure": "a measured one from the Crystallography Open Database"}, "ground_state": {"method": "r²SCAN+rVV10", "program": "dft", "energy_above_hull_meV_per_atom": 256, "band_gap_eV": 1.66, "magnetic_order": "none"}, "notes_on_the_results": {"notes": ["Spin–orbit coupling doesn't change the gap in r²SCAN on this structure, and so is taken not to change HSE06's.", "The remaining notes are on the crystal's structure and ground state.", "Its volume ends 8% smaller than in the measured structure from which it began. The calculation leaves out thermal and zero-point expansion."]}, "run_times": {"this_property": ["HSE06 single point with band energies (70 atoms, 18 k-points, bands at 7 k-points): 38 s on 32 vCPUs (Intel Xeon).", "r²SCAN single point, 2 runs (70 atoms): 11 s (18 k-points) and 21 s (64 k-points) on 16 vCPUs (Intel Xeon).", "r²SCAN single point with band energies, 2 runs (70 atoms, 18 k-points): 16 s (bands at 73 k-points) and 47 s (bands at 72 k-points) on 16 vCPUs.", "r²SCAN+SOC single point with band energies (70 atoms, 18 k-points, with a search for the band edges over many further k-points): 34 s on 16 vCPUs (Intel Xeon).", "Together these used 55 vCPU-minutes.", "Of these, the runs added for a study of the band edges with spin–orbit coupling (methods run: r²SCAN, r²SCAN+SOC) used 34 vCPU-minutes.", "A calculation may also rest on runs that weren't added for it."]}}